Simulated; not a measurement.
{"formula": "V2FeB2", "space_group": "Immm", "property": "magnetic ground state among collinear orders", "method": {"name": "r²SCAN", "program": "dft", "known_error": "On metals of V to Ni other than oxides and halides in our tests, it told rightly whether a magnet has a net moment or is an antiferromagnet in 82 of 96, made strong magnets' net moments 14% too large on average, and gave moments to 13 of 22 that have no magnetic order. Its competing phases and elements may have used any of our builds. Put on one zero, their energies agreed within 0.13 meV per atom in nine of ten, but about one magnetic run in fifty ended in another state."}, "notes": ["The moments are spins alone, and a site's is that within a sphere whose radius is about 0.4 of its atom's shortest bond.", "The polarisation is averaged over about 0.1 eV.", "Moments that are too large can reverse the polarisation's sign, as they do in iron.", "r²SCAN puts the magnetic metals Cr, Fe and Co too low in energy beside many of their compounds, so one that has been made can seem unstable, most of all where that element is among its competing phases.", "In our tests r²SCAN made most magnetic metals' net moments too large, a few by over half. A weak moment can be several times too large, and even a large one may not be real."], "caution": "Some of these results are doubtful; see the notes after them.", "structure": {"cell": {"a": 3.047, "b": 4.547, "c": 6.788}, "sites": [["V", "4i", 0, 0, 0.2909], ["Fe", "2b", 0, 0.5, 0.5], ["B", "4g", 0, 0.3099, 0]], "relaxed_in": "r²SCAN", "starting_structure": "a guess, made by putting other elements into a known structure and scaling its cell"}, "values": {"magnetic_order": "ferromagnetic", "kind_of_order_is_decided_in_this_method": true, "net_moment_μB_per_formula_unit": 1.96, "magnetisation_T": 0.49, "site_moments_μB": {"V": 0.08, "Fe": 1.77}, "spin_polarisation_at_fermi_level_percent": 21, "list_of_orders": [{"order": "parallel spins", "energy_meV_per_magnetic_atom": 0}, {"order": "spins opposed in half of the Fe–Fe pairs at 3.05 Å, 1/4 at 4.36 Å and none at 4.55 Å", "energy_meV_per_magnetic_atom": 30}, {"order": "spins opposed in none of the Fe–Fe pairs at 3.05 Å, half at 4.36 Å and none at 4.55 Å", "energy_meV_per_magnetic_atom": 40}, {"order": "spins opposed in none of the Fe–Fe pairs at 3.05 Å, all at 4.36 Å and none at 4.55 Å", "energy_meV_per_magnetic_atom": 54}, {"order": "spins opposed in all of the Fe–Fe pairs at 3.05 Å, half at 4.36 Å and none at 4.55 Å", "energy_meV_per_magnetic_atom": 115}]}, "ground_state": {"method": "r²SCAN", "program": "dft", "energy_above_hull_meV_per_atom": 126}, "notes_on_the_results": {"notes": ["By their coarse meshes of k-points, the list's energies can be several meV off.", "Another structure of this formula, one from Alexandria in space group P4/mbm, lies 75 meV per atom below the crystal.", "This is the lowest state found from 13 collinear starts. The list's distances and energies, per Fe, are from rougher runs with fewer k-points, on the structure relaxed from parallel spins. With the two compared states relaxed and with the full k-points, the best other state of short period (spins opposed in none of the pairs at 3.05 Å, all at 4.36 Å and none at 4.55 Å) lies 52 meV per Fe higher. An order that turns over less often, as with two layers up and two down, or unevenly, as with one spin in four, lies closer to parallel spins, at +30 meV per Fe with the full k-points, but isn't counted as the best other state. At least one more order whose period is longer than the shortest in its direction lies closer too, and isn't counted either. The list leaves out further states, from +67 up."]}}